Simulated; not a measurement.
{"formula": "Sr4Mg3F14", "space_group": "P-62m", "property": "piezoelectric response", "method": {"name": "r²SCAN, from the Berry phases and stresses of strained cells, the Born charges and the vibrations at Γ, at 0 K", "program": "dft", "known_error": "In our tests of r²SCAN on three crystals like wurtzite, d₃₃ was 2 to 20% from the measured one, and a soft crystal's coefficients, or those whose electrons' and atoms' parts largely cancel, can be much further off."}, "notes": ["The coefficients are the independent ones of one domain, in Voigt's notation, with x along a and y in the plane of a and b. e is for a held strain, and d for a free crystal. Both change sign in the inverted crystal.", "The remaining notes are on the crystal's structure and ground state.", "The gap of a halide in r²SCAN is typically 25 to 35% too narrow, by our tests."], "values": {"largest_longitudinal_e_C_per_m2": 0.65, "largest_longitudinal_d_pC_per_N": 9.3, "largest_shear_d_pC_per_N": 18.5, "size_of_hydrostatic_d_pC_per_N": 0.0, "largest_longitudinal_g_mV_m_per_N": 82.1, "largest_thickness_coupling_k2_percent": 3.4, "largest_shear_thickness_coupling_k2_percent": 10.8, "largest_clamped_film_e31f_C_per_m2": 0.93, "largest_harvesting_figure_GPa": 8.3, "e_C_per_m2": {"e11": -0.65}, "d_pC_per_N": {"d11": -9.3}, "elastic_constants_GPa": {"C11": 122, "C12": 51.5, "C13": 60.5, "C33": 128, "C44": 42.6}}, "structure": {"cell": {"a": 6.674, "c": 7.169}, "sites": [["Sr", "2c", "1/3", "2/3", 0], ["Sr", "2e", 0, 0, 0.2377], ["Mg", "3g", 0.4619, 0, 0.5], ["F", "2d", "1/3", "2/3", 0.5], ["F", "3f", 0.7345, 0, 0], ["F", "3g", 0.7571, 0, 0.5], ["F", "6i", 0.3928, 0, 0.2369]], "relaxed_in": "r²SCAN", "starting_structure": "a guess, made by putting other elements into another crystal's structure, and relaxing or resizing it with learned potentials"}, "ground_state": {"method": "r²SCAN", "program": "dft", "energy_above_hull_meV_per_atom": 25, "magnetic_order": "none"}, "notes_on_the_results": {"notes": ["The longitudinal e is largest in size along a, at −0.65 C/m². Of that, 0.00 comes from the electrons with the atoms held, and −0.65 from the atoms' shifts, to which the vibration at 113 cm⁻¹ (70% F and 21% Sr, by kinetic energy) gives −0.44.", "A plate's most nearly longitudinal thickness vibration has a coupling k² of up to 3.4%, with the plate's normal along a. Along it, the static permittivity with the cell held is 11.4, and the stiffness against stretching is 122 GPa. A shear thickness vibration's k² is up to 10.8%, with the normal along the lattice's [1 −1 0]. Its motion is along (x, y, z) = (0.50, 0.87, 0.00), with an e of 0.65 C/m² in size and a stiffness at zero field of 35.3 GPa. The static permittivity along that normal is 11.4.", "In a film that its substrate holds in the plane, the transverse coefficient e₃₁,f, which is the charge on its faces for a stretch in the plane, is up to 0.93 C/m² in size, with the film's normal along a. With that normal, e₃₁,f is +0.93 C/m² for a stretch along (x, y, z) = (0.00, 1.00, 0.00), against +0.32 for one across that. Of the +0.93, 0.00 comes from the electrons with the atoms held, and +0.93 from the atoms' shifts, to which the vibration at 113 cm⁻¹ (70% F and 21% Sr, by kinetic energy) gives +0.63. The harvesting figure e₃₁,f²/ε is up to 8.3 GPa, with the normal along a, where the film's relative permittivity is 11.8.", "In size, the largest longitudinal d is 9.3 pC/N, along a. The largest voltage coefficient g of a plate with electrodes on its faces, which is d over the free crystal's permittivity, both along its normal, is 82.1 mV m/N, along a. The largest shear coefficient of any cut is 18.5 pC/N in size, with the field along the lattice's [1 −1 0], and the shear in a plane that contains the field. The crystal isn't polar, so an equal pressure on all sides gives no polarisation."]}, "run_times": {"this_property": ["r²SCAN DFPT Γ-point phonons, permittivity and Born charges with their ground state (21 atoms, 4×4×4 k-mesh, further k-points of its own for the field's response): 32 s on 16 vCPUs (AMD EPYC).", "r²SCAN single point with Berry-phase polarisation, 5 runs (21 atoms, 4×4×4 k-mesh): 10 to 19 s each on 4 vCPUs, summing to 74 s.", "Together these used 13 vCPU-minutes."]}}